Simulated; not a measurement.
{"formula": "NiIr3Si2", "space_group": "P-4m2", "property": "optical response and colour of a metal", "method": {"name": "r²SCAN", "program": "dft", "known_error": "In our tests on 21 metals, its reflectance near 633 nm missed the measured one by 4 percentage points in the median, but by 19 to 28 in copper, TiN and AuAl₂, and in an earlier test by 38 in VN."}, "notes": ["The spectrum is that of independent particles, without local fields or spin–orbit coupling. The free electrons' damping isn't calculated, but taken as 0.1 eV. The transitions between bands are smeared by 0.1 eV, and their lifetimes, which would smooth peaks and dips, are left out.", "A reflectance is a flat surface's at normal incidence, and the colour is that of its mirror reflection in daylight. They and ε are means over polarisations. The film is free-standing and has that mean ε, and the sunlight is AM1.5G. The sphere is far smaller than the wavelength, and a value for a range is a mean over photon energy.", "The lowest plasmon is taken as the first energy at which ε₁ rises through zero with an ε₂ under 2, or under 5 if that zero is sharp. The strongest peak of energy loss can lie far higher. Over 8 eV ε₁ often grazes zero, so the plasmon can be many eV wide, and another zero could have counted. Its energy hasn't been tested against measurement."], "values": {"unscreened_plasma_energy_of_free_electrons_eV": 7.04, "least_unscreened_plasma_energy_over_polarisations_eV": 6.58, "polarisation_of_plasmon_and_onset": "none, as they are those of the mean ε", "lowest_plasmon_eV": 22.54, "interband_onset_eV": null, "reflectance_percent": {"450 nm": 49, "550 nm": 61, "633 nm": 66, "650 nm": 67}, "permittivity_at_633_nm": {"ε1": -9.7, "ε2": 13}, "interband_ε2": {"0.5 eV": 89, "0.75 eV": 55, "1 eV": 28, "1.25 eV": 17, "1.5 eV": 14, "2 eV": 12, "3 eV": 8.9, "5 eV": 8.3}, "plasmonic_quality_−ε1/ε2_at_633_nm": 0.77, "colour_CIELAB": {"L*": 82, "a*": -1, "b*": 11, "C*": 11}, "sunlight_absorbed_by_an_opaque_piece_percent": 28, "daylight_through_a_10_nm_film_percent": 33, "width_of_hyperbolic_range_eV": 0.0, "absorption_of_a_small_sphere_in_water_um2_per_um3": {"400 to 700 nm": 24, "700 to 1350 nm": 3.2}, "mean_interband_ε2_from_800_to_2500_nm": 36}, "structure": {"cell": {"a": 3.913, "c": 5.553}, "sites": [["Ni", "1a", 0, 0, 0], ["Ir", "1b", 0.5, 0.5, 0], ["Ir", "1c", 0.5, 0.5, 0.5], ["Ir", "1d", 0, 0, 0.5], ["Si", "2g", 0, 0.5, 0.248]], "relaxed_in": "r²SCAN", "starting_structure": "a calculated one from the Open Quantum Materials Database"}, "ground_state": {"method": "r²SCAN", "program": "dft", "energy_above_hull_meV_per_atom": 34, "magnetic_order": "none"}, "notes_on_the_results": {"notes": ["The free electrons' plasma energy is 7.04 eV (7.3 across c and 6.6 along c). The mean ε₁ first rises through zero at 3.64 eV, but with an ε₂ of 8.6 that is too damped to count as a plasmon. The lowest zero that is sharp, or has little loss, is the plasmon at 22.54 eV.", "The mean ε₂ of the transitions between bands is already over 1 at 0.3 eV, the lowest energy that is looked at, so no onset is given. A clear window, in which it stays under 1 just above the plasmon, is looked for only where the plasmon lies under 5 eV.", "The absorption of a small sphere of it in water has no strong, clear peak between 0.5 and 5 eV, but rises to 49 μm² per μm³ by 5 eV. The sphere's plasmon needs ε₁ near −3.5 and a small ε₂.", "From 5.46 eV to 6.09 eV, ε₁ is negative for one polarisation and positive for another, and that is the widest of several such stretches. But to count as hyperbolic it has to be larger in size than ε₂ in both, and no such range is 0.05 eV wide. Within that stretch it comes nearest at 5.68 eV, where ε is −0.59 + 7.5i across c and 0.61 + 7.5i along c."]}, "run_times": {"this_property": ["r²SCAN single point with independent-particle optics (6 atoms, 720 k-points, 180-point k-mesh for the optics, 87 bands, k·p interpolation between the k-points): 49 s on 4 vCPUs (AMD EPYC)."]}}